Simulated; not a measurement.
{"formula": "BeZnGe2As4", "space_group": "I-4", "property": "Seebeck coefficient against doping and temperature", "of": {"carriers": "holes"}, "method": {"name": "Boltzmann equation at a constant relaxation time, on HSE06's bands with spin–orbit coupling, as our own script fitted them to its levels and r²SCAN's", "program": "The DFT code and BoltzTraP2 26.3.1", "known_error": "In our tests on 16 doped crystals with gaps under 1 eV in r²SCAN, it missed 66 measured coefficients by 20 μV/K in the median, and nine in ten by under 70."}, "notes": ["BoltzTraP2 interpolated the bands from 467 k-points that symmetry leaves distinct, and misses further points near the edges by about 2 meV.", "Each mass is that of one parabolic band with as many holes and the same conductivity or Seebeck coefficient.", "The values without an axis are for grains of all orientations side by side.", "While one sign of carrier conducts, the coefficient depends on how the relaxation time changes with energy, and not on its length. The second set of values has scattering in proportion to the density of states, which in doped crystals missed measurements by more, nearly always falling short, and sometimes had the wrong sign.", "Doping only moves the Fermi level in the static crystal's bands, which is crude at 10²¹ per cm³. Phonon drag and polarons are left out, and whether the crystal can be so doped or so heated isn't calculated."], "caution": "Some of these results are doubtful; see the notes after them.", "values": {"net_doping_per_cm3": [1e+18, 1e+19, 1e+20, 1e+21], "seebeck_coefficient_microvolt_per_K": {"300 K": [422, 236, 96, 35], "600 K": [542, 347, 175, 68], "900 K": [614, 418, 234, 99]}, "seebeck_coefficient_with_scattering_by_density_of_states_microvolt_per_K": {"300 K": [318, 154, 47, 15], "600 K": [446, 256, 102, 30], "900 K": [517, 324, 150, 47]}, "seebeck_coefficient_by_axis_microvolt_per_K": {"a": {"300 K": [420, 235, 96, 35], "600 K": [541, 346, 175, 68], "900 K": [613, 418, 234, 99]}, "c": {"300 K": [427, 239, 96, 35], "600 K": [543, 348, 176, 68], "900 K": [615, 419, 235, 99]}}, "conductivity_over_relaxation_time_1e18_per_ohm_m_s": {"300 K": [0.074, 0.73, 6.8, 60], "600 K": [0.069, 0.68, 6.6, 60], "900 K": [0.066, 0.65, 6.4, 59]}, "conductivity_over_relaxation_time_by_axis_1e18_per_ohm_m_s": {"a": {"300 K": [0.076, 0.74, 6.8, 61], "600 K": [0.07, 0.69, 6.6, 60], "900 K": [0.066, 0.66, 6.5, 59]}, "c": {"300 K": [0.071, 0.71, 6.6, 60], "600 K": [0.067, 0.67, 6.4, 59], "900 K": [0.064, 0.64, 6.3, 58]}}, "undoped_seebeck_coefficient_microvolt_per_K": {"600 K": -191, "900 K": -91}, "undoped_seebeck_coefficient_with_scattering_by_density_of_states_microvolt_per_K": {"600 K": -423, "900 K": -192}, "undoped_seebeck_coefficient_by_axis_microvolt_per_K": {"a": {"600 K": -249, "900 K": -136}, "c": {"600 K": -46, "900 K": 20}}, "undoped_conductivity_over_relaxation_time_1e18_per_ohm_m_s": {"600 K": 3.7e-05, "900 K": 0.004}, "undoped_conductivity_over_relaxation_time_by_axis_1e18_per_ohm_m_s": {"a": {"600 K": 4e-05, "900 K": 0.0042}, "c": {"600 K": 3.1e-05, "900 K": 0.0034}}, "undoped_carriers_of_each_sign_per_cm3": {"600 K": 230000000000000.0, "900 K": 2.7e+16}, "fermi_level_below_the_valence_band_top_eV": {"300 K": [-0.05, 0.02, 0.13, 0.41], "600 K": [-0.17, -0.05, 0.1, 0.4], "900 K": [-0.32, -0.14, 0.06, 0.39]}, "conductivity_mass_in_electron_masses": {"300 K": [0.38, 0.39, 0.42, 0.47], "600 K": [0.41, 0.41, 0.43, 0.47], "900 K": [0.43, 0.43, 0.44, 0.48]}, "seebeck_mass_in_electron_masses": {"300 K": [0.58, 0.61, 0.74, 1.2], "600 K": [0.73, 0.74, 0.83, 1.2], "900 K": [0.86, 0.86, 0.92, 1.2]}, "highest_power_factor_over_relaxation_time_1e10_W_per_m_K2_s": {"300 K": 7.5, "600 K": 28, "900 K": 58}, "doping_at_that_power_factor_per_cm3": {"300 K": 6e+20, "600 K": 9e+20, "900 K": 1e+21}, "seebeck_coefficient_at_that_power_factor_microvolt_per_K": {"300 K": 45, "600 K": 74, "900 K": 99}, "with_a_coefficient_of_at_least_100_microvolt_per_K": {"highest_power_factor_over_relaxation_time_1e10_W_per_m_K2_s": {"300 K": 6.2, "600 K": 27, "900 K": 57}, "doping_at_that_power_factor_per_cm3": {"300 K": 9e+19, "600 K": 4e+20, "900 K": 1e+21}, "seebeck_coefficient_at_that_power_factor_microvolt_per_K": {"300 K": 101, "600 K": 100, "900 K": 101}}, "gap_of_these_bands_eV": 1.2}, "structure": {"cell": {"a": 5.53, "c": 11.049}, "sites": [["Be", "2a", 0, 0, 0], ["Zn", "2c", 0, 0.5, 0.25], ["Ge", "2b", 0, 0, 0.5], ["Ge", "2d", 0, 0.5, 0.75], ["As", "8g", 0.2363, 0.2369, 0.12]], "relaxed_in": "r²SCAN", "starting_structure": "a calculated one from the Open Quantum Materials Database"}, "ground_state": {"method": "r²SCAN", "program": "dft", "energy_above_hull_meV_per_atom": 9, "magnetic_order": "none"}, "notes_on_the_results": {"notes": ["The bands are r²SCAN's, corrected by a fit to HSE06's own levels at 37 k-points. Near the edges the fit misses a point that is left out of it by about 3 meV, on average.", "The bands have a gap of 1.20 eV, against a gap of 0.81 eV in r²SCAN with spin–orbit coupling.", "Within 0.3 eV of their top, the valence bands have maxima at Γ (one valley) and at Γ (one valley, 0.03 eV lower).", "The undoped values hang on the gap, and the coefficient above all on the assumption that electrons and holes have the same relaxation time. At 600 and 900 K they hold only for a perfect crystal, since a real one's defects can outnumber so few carriers. At 600 K the coefficient can be tens of μV/K off, since the sums count no state over 18 kT from the Fermi level. At 300 K the gap is too wide for the sums to give them.", "The highest power factor is sought among the dopings of 10¹⁷ to 10²¹ per cm³ that give the coefficient the carriers' own sign, and leave the Fermi level within 0.5 eV of the gap. At 900 K it is still rising at one of those limits. At 300, 600 and 900 K its coefficient is under 100 μV/K in size, so the carriers' own conduction of heat would leave a poor thermoelectric.", "The remaining notes are on the crystal's structure and ground state.", "At its size, the gap in r²SCAN is typically 20 to 40% too narrow, by our tests, and can be under half the real one."]}, "run_times": {"this_property": ["r²SCAN+SOC single point with band energies, 6 runs (8 atoms, 4×4×4 k-mesh): from 13 s (bands at 24 k-points) to 36 s (bands at 94 k-points) on 16 vCPUs (AMD EPYC), summing to 2.7 min.", "r²SCAN+SOC single point with band energies, 3 runs (8 atoms, 4×4×4 k-mesh): from 21 s (bands at 6 k-points) to 23 s (bands at 7 k-points) on 4 vCPUs (AMD EPYC), summing to 66 s.", "Gaussian-process model of a hybrid's correction to the bands, 3 runs: 2 to 3 s each on 4 vCPUs, summing to 7 s.", "HSE06+SOC single point with band energies, 2 runs (8 atoms, 3×3×3 k-mesh, light settings): 2.4 min (bands at 13 k-points) and 3.3 min (bands at 18 k-points) on 16 vCPUs (AMD EPYC).", "BoltzTraP2, band interpolation and Boltzmann transport (8 atoms, 16 bands, 467 irreducible k-points): 21 s on 4 vCPUs (Intel Xeon).", "BoltzTraP2, band interpolation and search for valleys (8 atoms, 16 bands, 467 irreducible k-points): 19 s on 4 vCPUs (Intel Xeon).", "Together these used 2.4 vCPU-hours."]}}